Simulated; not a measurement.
{"formula": "BiInO3", "space_group": "Pna2_1", "property": "refractive index and optical absorption", "method": {"name": "r²SCAN by independent particles, moved to HSE06's gap, without excitons, local fields, phonons or spin–orbit coupling", "program": "dft", "known_error": "In our tests on 54 crystals with direct gaps over 1.2 eV, it missed the refractive index measured below the gap by 3% on average, while Abbe numbers were about a quarter too high, and absorption near the edge was often only half the measured."}, "notes": ["If p, d or f levels of Bi form a band edge, spin–orbit coupling mixes them, which can brighten a weak or forbidden transition, though not one that parity forbids.", "The onsets share the error of HSE06's gap. In our tests on 56 compounds of Tl, Pb or Bi, HSE06 without spin–orbit coupling missed the measured gap by 0.5 eV on average, and was usually too wide.", "Coordinates of k are in the reciprocal axes of the conventional cell.", "The remaining notes are on the crystal's structure and ground state.", "With spin–orbit coupling a gap in r²SCAN is usually too narrow, so it needn't be nearer the real one than the gap without."], "caution": "Some of these results are doubtful; see the notes after them.", "values": {"refractive_index_at_long_wavelengths": 2.27, "electronic_permittivity": 5.14, "refractive_index_at_589_nm": 2.35, "refractive_index_at_589_nm_by_polarisation": {"along a": 2.36, "along b": 2.39, "along c": 2.32}, "birefringence_at_long_wavelengths": 0.062, "birefringence_at_589_nm": 0.07, "abbe_number": 20, "onset_of_direct_absorption_at_1_per_μm_eV": 4.3, "onset_above_band_gap_eV": 0.13, "onset_of_direct_absorption_at_10_per_μm_eV": 4.36, "direct_absorption_at_589_nm_per_μm": 0, "efficiency_of_an_ideal_solar_cell_0.5_μm_thick_by_direct_absorption_percent": 0.0}, "structure": {"cell": {"a": 5.964, "b": 5.624, "c": 8.437}, "sites": [["Bi", "4a", 0.062, 0.0049, 0], ["In", "4a", 0.0023, 0.5024, 0.2208], ["O", "4a", 0.0457, 0.6109, 0.4619], ["O", "4a", 0.1671, 0.163, 0.2253], ["O", "4a", 0.2046, 0.1971, 0.6427]], "relaxed_in": "r²SCAN", "starting_structure": "a calculated one from the Materials Project"}, "ground_state": {"method": "r²SCAN", "program": "dft", "energy_above_hull_meV_per_atom": 29, "magnetic_order": "none"}, "notes_on_the_results": {"notes": ["Every transition is moved up by 0.72 eV, which makes the least direct gap 4.30 eV, as in HSE06. The band gap in HSE06 is 4.18 eV, and without phonons nothing is absorbed between the two.", "The transition across r²SCAN's least direct gap, at a point near k = (0.03, 0.32, 0.38), is weak: its Kane energy 2|p|²/m is 0.70 eV, as a mean over polarisations (0.00 along a, 0.34 along b and 1.8 along c). The first transition at that point whose mean Kane energy is 1 eV or more lies 0.49 eV higher. But absorption is strong just above that gap, so the transition across the least direct gap doesn't describe the edge.", "The polarisations' onsets lie close together: their spread, from where one reaches 1 per μm to where all do, is 0.03 eV.", "Up to 11 eV, the mean ε₂, smoothed, has a peak of 7.5 at 6.0 eV.", "Spin–orbit coupling, which is left out, narrows the least direct gap by 0.46 eV, and may move the onsets by as much.", "The remaining notes are on the crystal's structure and ground state.", "Without spin–orbit coupling, a wide gap in r²SCAN of an oxide of Bi is typically within about 10% of the measured edge of absorption."]}, "run_times": {"this_property": ["HSE06 single point with band energies (20 atoms, 24 k-points, bands at 7 k-points): 2.0 min on 16 vCPUs (AMD EPYC).", "r²SCAN single point with independent-particle optics, 2 runs (20 atoms, 72 k-points): 55 s (1 k-point for the optics, 35 empty bands) and 15 min (61 empty bands) on 4 vCPUs (Intel Xeon).", "Together these used 97 vCPU-minutes."]}}